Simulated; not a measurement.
{"formula": "LiAuCl4", "space_group": "C2/c", "property": "relaxed structure and formation energy", "method": {"name": "r²SCAN", "program": "our DFT code", "known_error": "On oxides and halides in our tests, it missed measured formation enthalpies by 0.07 eV per atom and volumes by 1% on average. Its competing phases and elements may have used any of our builds. Put on one zero, their energies agreed within 0.13 meV per atom in nine of ten, but about one magnetic run in fifty ended in another state."}, "notes": ["A learned potential took the relaxation's first steps, and DFT finished it. No distortion of lower symmetry was looked for, except any that an order of spins or orbitals brings, so the crystal may be unstable against one.", "The values with spin–orbit coupling rest on a further run, with no atom moved. All the others leave it out. In our tests on six compounds, our DFT code and VASP differed by 0.01 eV per atom on average in the coupling's effect on the formation energy.", "The hull is built from a list of measured and predicted phases of these elements, in the same method. Most of those were relaxed by a learned potential and then loosely by DFT, which in a few left the potential's cell as it was.", "In our tests the cohesive energies of 22 transition metals missed by 0.4 eV per atom on average, and a compound carries its elements' errors in proportion.", "A label such as Cl1 counts that element's sites, in the structure's order.", "The formation energy is relative to bcc Li, fcc Au and Cl₂ molecules.", "In our tests on compounds of Rh, Ir, Pd, Pt or Au with oxygen or a halogen, the gap in r²SCAN was typically 30 to 50% narrower than HSE06's, which may itself be too wide."], "values": {"formation_energy_eV_per_atom": -1.012, "energy_above_hull_meV_per_atom": 0, "cohesive_energy_eV_per_atom": 2.71, "band_gap_eV": 2.07, "gap_is_direct": false, "least_direct_gap_eV": 2.14, "density_g_per_cm3": 3.8, "volume_Å3_per_atom": 25.2, "magnetic_order": "none", "formation_energy_with_spin_orbit_eV_per_atom": -1.023, "band_gap_with_spin_orbit_eV": 2.05, "least_direct_gap_with_spin_orbit_eV": 2.12, "dimensions_of_bonding": 3, "is_polar": false, "nearest_neighbours_Å": {"Au–Cl": 2.31, "Li–Cl": 2.47}, "neighbours": {"Li": "6 Cl (2 at 2.47, 2 at 2.61 and 2 at 2.63 Å) [LiCl₆ octahedron, angles 79 to 97°]", "Au": "6 Cl (4 at 2.31 and 2 at 3.24 Å) [AuCl₄ square]", "Cl1": "1 Au at 2.31 Å and 2 Li at 2.61 and 2.63 Å", "Cl2": "2 Au at 2.31 and 3.24 Å and 1 Li at 2.47 Å"}, "shortest_distances_of_other_pairs_Å": {"Li–Au": 3.59, "Li–Li": 3.83}, "lowest_mixture_of_other_formulas": [{"formula": "AuCl3", "space_group": "P2_1/c", "share_of_atoms": 0.667, "formation_energy_eV_per_atom": -0.417, "structure_is_from": "the Materials Project"}, {"formula": "LiCl", "space_group": "Fm-3m", "share_of_atoms": 0.333, "formation_energy_eV_per_atom": -2.071, "structure_is_from": "the Materials Project"}], "energy_above_that_mixture_meV_per_atom": -44}, "structure": {"cell": {"a": 9.883, "b": 8.013, "c": 7.656, "beta": 94.14}, "sites": [["Li", "4e", 0, 0.5072, 0.25], ["Au", "4c", 0.25, 0.25, 0], ["Cl", "8f", 0.0181, 0.2774, 0.0066], ["Cl", "8f", 0.2489, 0.4614, 0.7958]], "relaxed_in": "r²SCAN", "before_relaxation": {"source": "a guess, made by putting other elements into another crystal's structure, and relaxing or resizing it with learned potentials", "space_group": "C2/c", "cell": {"a": 9.875, "b": 7.882, "c": 7.619, "beta": 94.14}, "sites": [["Li", "4e", 0, 0.502, 0.25], ["Au", "4c", 0.25, 0.25, 0], ["Cl", "8f", 0.017, 0.2748, 0.0056], ["Cl", "8f", 0.2474, 0.4644, 0.7923]]}}, "notes_on_the_results": {"notes": ["Through its 6 Cl, Li shares edges with 2 Li and 4 Au. Through its 6 Cl, Au shares edges with 4 Li, and corners with 4 Au (Au–Cl–Au 178°).", "Only estimates put some other structures of this formula higher, so one may still be lower. They rest partly on a stored DFT result in our DFT code's r²SCAN+rVV10, shifted by a fit to the scale of our DFT code's r²SCAN, and partly on structures that a learned potential relaxed, and DFT didn't. Of those with another symmetry than this one, the nearest is in space group P2_1/c, and is estimated to lie about 10 meV per atom higher.", "The relaxed crystal is itself among the listed phases, one built by analogy with a form of CuAuCl₄.", "No moments survive from a start with parallel spins.", "The band gap is indirect, from the zone-boundary point k = (1, 0, 0) to a point near k = (0.99, 0.04, −0.4). The least direct gap lies at a point near k = (0.95, 0.19, 0.15). Here k is in the reciprocal axes of the conventional cell."]}, "run_times": {"relaxation_and_ground_state": ["The learned potential PET-MAD, first guess at the structure, which DFT may not use (12 atoms): 10 s on 4 vCPUs (AMD EPYC).", "Our DFT code, r²SCAN single point, 3 runs (12 atoms): from 11 s (24 k-points) to 23 s (36 k-points, spin-polarised) on 4 vCPUs, summing to 50 s.", "Our DFT code, r²SCAN relaxation (12 atoms, 36 k-points, 6 steps): 19 s on 4 vCPUs (Intel Xeon).", "Our DFT code, r²SCAN single point with band energies (12 atoms, 32 k-points, bands at 80 k-points): 13 s on 16 vCPUs (Intel Xeon).", "Our DFT code, r²SCAN single point with band energies, 2 runs (12 atoms, 32 k-points): 9 s (bands at 17 k-points) and 29 s (bands at 38 k-points) on 4 vCPUs.", "Our DFT code, r²SCAN+SOC single point with band energies (12 atoms, 24 k-points, bands at 13 k-points): 18 s on 16 vCPUs (Intel Xeon).", "Together these used 16 vCPU-minutes."]}}